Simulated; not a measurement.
{"subject": "A step of wet etching: the Si–N bond of Si(NH₂)₂(OH)–N(SiH₃)₂, attacked in water by HF with H₃O⁺, with 3 further water molecules", "context": "The cluster is a free molecule that stands for one site of silicon nitride, with no lattice to hold it. The etchant is met in acidified HF. Clusters and etchants are crossed systematically, so this needn't be a workable etch, and one step's rate isn't a film's etch rate.", "cluster_smiles": "N[Si:1](N)(O)[N:2]([SiH3])[SiH3]", "etchant_smiles": "[FH:3].[OH3+]", "numbered_atoms": "1 is the centre, 2 leaves it, and 3 or an atom like it attacks. Protons on N, O, S and halogens are free to move, so the names are of the starting forms.", "total_charge": 1, "method": {"search": "A learned potential (OrbMol-v2), with a correction for the solvent that we fitted to DFT, searched at random for the complexes, intermediates and saddles, with protons passing directly or by way of the other molecules. It kept only paths on which the named etchant breaks the named bond, though a water may bind the centre too, and which leave the cluster's other bonds whole. So an attack by another of the molecules, on another bond or on a capping group may be faster. Most of that search ran on a quicker network that we taught to copy the potential, which then refined the lowest. All structures are closed shells, so no path by way of radicals, or of the solid's own electrons and holes, was searched.", "structures_and_vibrations": "B3LYP-D4 in PySCF, in a C-PCM continuum of water with SMD's radii (but at least 2 Å for metals), then converged the lowest candidates, followed each saddle downhill to both its ends by relaxations in short steps, and gave the vibrations, by differences of its forces. Its basis is def2-SVP on H to F, and def2-TZVP on heavier atoms without the main groups' f functions, with diffuse functions on N, chalcogens and halogens. Every structure, vibration and energy here is from DFT or beyond. ", "energies": "Final energies are single points by PySCF, in the def2-TZVPD basis with density fitting, in SMD's continuum of water at 25 °C, with SMD18's radii for Br and I and at least 2 Å for each metal. Elements past Kr have def2's scalar-relativistic core potentials, and there is no other relativity, no spin–orbit coupling and no counterpoise correction. The second continuum is C-PCM, with 1.2 times the van der Waals radii (1.32 Å for H, and at least 2.4 Å for metals) and no surface tensions. The values in a vacuum are on the same structures. There most ions with two or more negative charges don't bind their last electrons, which only the basis holds in. CCSD(T) is a composite estimate of its basis limit in a vacuum, with ωB97M-V's solvation energy added: Hartree–Fock in quadruple zeta, MP2's correlation extrapolated from triple and quadruple zeta (both by PySCF), and Psi4's DLPNO-CCSD(T) less its local MP2 in triple zeta, with its normal cut-offs, but for a tight one on pairs and looser ones on triples. The bases are jun-cc-pV(n+d)Z for H, B to F and Al to Cl, cc-pwCVnZ for the d block, and aug-cc-pwCVnZ less its highest diffuse shell for the heavier p block, with core potentials from Cu on. The d block's outer cores and the heavier p block's d shells are correlated, and other cores are frozen. On 14 small reactions of ours, the local approximation was 0.014 eV (0.6% of their mean size) from canonical CCSD(T) on average, and at most 0.04 eV (3%), and bound every complex a little too weakly.", "charges_and_bond_orders": "Charges, Wiberg's bond orders (both in intrinsic atomic orbitals) and frontier levels are ωB97M-V's in SMD. Atoms are numbered by their lines in that point's own structure, and angles are in degrees.", "free_energies": "A free energy adds to each method's energy the zero-point and thermal terms of a rigid rotor and harmonic oscillator, with Grimme's free-rotor entropy for soft modes, at 1 mol/L. Each state is the lowest arrangement that was found for it, with no symmetry number or entropy of conformers, so values are for one bond. Changes of conformer and of hydrogen bonds, the moves of protons away from an intermediate's centre or within the reactants' and products' complexes, and a metal's uptake of water are all taken to be fast.", "barriers_and_rates": "The barrier is the largest rise in free energy along the path, from the separate reactants, their complex, or any intermediate that is reached before that rise's top. B3LYP-D4, with estimated thermal terms, judges which minima off the path are so reached. But where such a minimum seemed deep enough to raise the barrier, and its way in lay within about 30 kJ/mol of that top, ωB97M-V at 25 °C settles it for all methods. Every method's barrier is along the path that is lowest by ωB97M-V, which needn't be its own lowest. Rates are Eyring's, with no tunnelling or recrossing. The continuum is that of pure water at 25 °C at every temperature, which is a rough stand-in for a hot or concentrated bath, and its own entropy is counted in the energy. Bringing molecules together costs a gas's entropy here, so a barrier from the separate reactants probably grows too fast with temperature, by roughly 15 kJ/mol in 100 K, and these rates give no reliable activation energy."}, "known_errors": "These calculations missed their check against measurements, in every method. On 31 measured rates of molecules in water, ωB97M-V's barriers are 13 kJ/mol (17%) off on average, which is over a hundredfold in rate. It orders 49 of 53 clearly different pairs of molecules' rates rightly, but its differences are about as far off as the measured ones are large. Against 19 etch rates of Si, Ge and their compounds, each taken as one site's barrier, it's 27 kJ/mol (30%) off, and orders only 16 of 21 clear pairs rightly, so it doesn't predict selectivities. Its 22 activation energies are 30 kJ/mol (51%) too low on average. No molecule tested an oxidation, fluoride's attack on Si, or any bond of Si or Ge but Si–O, and nothing tested HfO₂, ZrO₂, a low-k film or any III–V compound but AlN. For Si–N bonds, ωB97M-V's barriers are 38 kJ/mol (40%) too low on average against six etch rates of silicon nitride, and they wrongly make it faster than silica in dilute HF. In our own tests, three new searches in place of the one, with an earlier and less thorough way of following them up, moved 102 barriers by 4 kJ/mol (6%) on average, 13 of them by over 10, and by at most 26. Converging and vibrating the structures again in a triple-zeta basis on every atom moved 21 smaller cases' barriers by 1.2 kJ/mol (1.4%) on average, and by at most 4. The forces leave out the grid's response. Adding it, on a finer grid, moved 34 structures' free energies by 0.3 kJ/mol on average (0.4% of a typical barrier), and by at most 3.", "separate_reactants": {"about": "The zero of every level is the cluster alone at 1 mol/L, and the etchant together with its waters at 1 mol/L, each in the continuum. That leaves out the coming together of HF and H₃O⁺ from a dilute bath, whose free energy is +21 kJ/mol by ωB97M-V at 1 mol/L, from three waters round each.", "cluster": {"centre": "Si2", "centre's_charge": 1.79, "centre's_neighbours": [{"atoms": "Si2–N5", "group": "N(Si)(Si), which leaves", "length_ang": 1.739, "bond_order": 0.7, "charge": -1.34, "hydrogen_bonds_accepted": 0}, {"atoms": "Si2–N1", "group": "NH₂", "length_ang": 1.707, "bond_order": 0.82, "charge": -1.05, "hydrogen_bonds_accepted": 0, "angle_from_the_leaving_atom": 119}, {"atoms": "Si2–N3", "group": "NH₂", "length_ang": 1.704, "bond_order": 0.83, "charge": -1.05, "hydrogen_bonds_accepted": 0, "angle_from_the_leaving_atom": 107}, {"atoms": "Si2–O4", "group": "OH", "length_ang": 1.661, "bond_order": 0.71, "charge": -0.91, "hydrogen_bonds_accepted": 0, "angle_from_the_leaving_atom": 101}], "highest_filled_eV": -9.498, "lowest_empty_eV": 0.801}, "etchant_with_its_waters": {"molecules": "HF + H₃O⁺ + 3 H₂O", "highest_filled_eV": -12.274, "imaginary_modes_counted_as_real_per_cm": ["30i"]}}, "mechanism": "associative: the centre takes a new group, and the bond breaks afterwards", "lowest_path_found": [{"point": "the reactants' complex", "molecules": "Si₃H₁₃N₃O²⁺ + F⁻ + 4 H₂O", "free_energy_at_25_C_kJ_per_mol": {"ωB97M-V": -12.2, "PBE0-D3(BJ)": -21.7, "r²SCAN-D4": -19.9, "LC-ωPBE-D3(BJ)": -16.1, "ωB97M-V in C-PCM": -18.1}, "energy_without_thermal_terms_by_ωB97M-V_kJ_per_mol": -93.0, "centre": "Si2", "centre's_charge": 1.85, "centre's_neighbours": [{"atoms": "Si2–N5", "group": "N(Si)(Si), which leaves", "length_ang": 1.684, "bond_order": 0.86, "charge": -1.33, "hydrogen_bonds_accepted": 0}, {"atoms": "Si2–N1", "group": "NH₃", "length_ang": 1.824, "bond_order": 0.58, "charge": -0.81, "hydrogen_bonds_accepted": 0, "angle_from_the_leaving_atom": 112}, {"atoms": "Si2–N3", "group": "NH₃", "length_ang": 1.8, "bond_order": 0.61, "charge": -0.82, "hydrogen_bonds_accepted": 0, "angle_from_the_leaving_atom": 113}, {"atoms": "Si2–O4", "group": "OH", "length_ang": 1.584, "bond_order": 0.93, "charge": -0.92, "hydrogen_bonds_accepted": 0, "angle_from_the_leaving_atom": 112}]}, {"point": "saddle 1", "what": "Between the two ends of its descents, Si2–F8 forms and H27 moves from F8 to O9.", "unstable_mode_per_cm": "159i", "that_mode_mostly_changes": ["Si2–F8", "O9–H27", "F8–H27"], "free_energy_at_25_C_kJ_per_mol": {"ωB97M-V": -11.7, "PBE0-D3(BJ)": -8.3, "r²SCAN-D4": -11.9, "LC-ωPBE-D3(BJ)": -9.4, "ωB97M-V in C-PCM": -16.2}, "energy_without_thermal_terms_by_ωB97M-V_kJ_per_mol": -81.7, "centre": "Si2", "centre's_charge": 1.79, "centre's_neighbours": [{"atoms": "Si2–N5", "group": "N(Si)(Si), which leaves", "length_ang": 1.717, "bond_order": 0.75, "charge": -1.33, "hydrogen_bonds_accepted": 0}, {"atoms": "Si2–N1", "group": "NH₂", "length_ang": 1.71, "bond_order": 0.82, "charge": -1.01, "hydrogen_bonds_accepted": 1, "angle_from_the_leaving_atom": 118}, {"atoms": "Si2–N3", "group": "NH₃", "length_ang": 1.881, "bond_order": 0.51, "charge": -0.77, "hydrogen_bonds_accepted": 0, "angle_from_the_leaving_atom": 102}, {"atoms": "Si2–O4", "group": "OH", "length_ang": 1.617, "bond_order": 0.83, "charge": -0.91, "hydrogen_bonds_accepted": 0, "angle_from_the_leaving_atom": 115}, {"atoms": "Si2–F8", "group": "FH", "length_ang": 2.391, "bond_order": 0.14, "charge": -0.58, "hydrogen_bonds_accepted": 0, "angle_from_the_leaving_atom": 86}], "other_changing_bonds": [{"atoms": "F8–H27", "length_ang": 1.116, "bond_order": 0.43}, {"atoms": "O9–H27", "length_ang": 1.239, "bond_order": 0.39}]}, {"point": "intermediate 1", "what": "an adduct", "molecules": "Si₃H₁₂N₃OF + H₃O⁺ + 3 H₂O", "free_energy_at_25_C_kJ_per_mol": {"ωB97M-V": -46.2, "PBE0-D3(BJ)": -44.4, "r²SCAN-D4": -48.7, "LC-ωPBE-D3(BJ)": -44.6, "ωB97M-V in C-PCM": -45.6}, "energy_without_thermal_terms_by_ωB97M-V_kJ_per_mol": -129.1, "centre": "Si2", "centre's_charge": 1.8, "centre's_neighbours": [{"atoms": "Si2–N5", "group": "N(Si)(Si), which leaves", "length_ang": 1.76, "bond_order": 0.67, "charge": -1.34, "hydrogen_bonds_accepted": 0}, {"atoms": "Si2–N1", "group": "NH₂", "length_ang": 1.737, "bond_order": 0.77, "charge": -0.99, "hydrogen_bonds_accepted": 1, "angle_from_the_leaving_atom": 120}, {"atoms": "Si2–N3", "group": "NH₃", "length_ang": 2.012, "bond_order": 0.4, "charge": -0.76, "hydrogen_bonds_accepted": 0, "angle_from_the_leaving_atom": 91}, {"atoms": "Si2–O4", "group": "OH", "length_ang": 1.659, "bond_order": 0.75, "charge": -0.91, "hydrogen_bonds_accepted": 0, "angle_from_the_leaving_atom": 115}, {"atoms": "Si2–F8", "group": "F", "length_ang": 1.739, "bond_order": 0.47, "charge": -0.61, "hydrogen_bonds_accepted": 1, "angle_from_the_leaving_atom": 95}]}, {"point": "saddle 2", "what": "Between the two ends of its descents, H13 moves from O9 to O11 and H31 moves from O11 to N1.", "unstable_mode_per_cm": "169i", "that_mode_mostly_changes": ["O9–H13", "N1–H31", "O11–H13"], "free_energy_at_25_C_kJ_per_mol": {"ωB97M-V": -45.3, "PBE0-D3(BJ)": -46.3, "r²SCAN-D4": -51.8, "LC-ωPBE-D3(BJ)": -45.8, "ωB97M-V in C-PCM": -46.1}, "energy_without_thermal_terms_by_ωB97M-V_kJ_per_mol": -121.1, "centre": "Si2", "centre's_charge": 1.81, "centre's_neighbours": [{"atoms": "Si2–N5", "group": "N(Si)(Si), which leaves", "length_ang": 1.756, "bond_order": 0.68, "charge": -1.34, "hydrogen_bonds_accepted": 0}, {"atoms": "Si2–N1", "group": "NH₂", "length_ang": 1.758, "bond_order": 0.72, "charge": -0.96, "hydrogen_bonds_accepted": 1, "angle_from_the_leaving_atom": 120}, {"atoms": "Si2–N3", "group": "NH₃", "length_ang": 2.008, "bond_order": 0.4, "charge": -0.77, "hydrogen_bonds_accepted": 0, "angle_from_the_leaving_atom": 91}, {"atoms": "Si2–O4", "group": "OH", "length_ang": 1.654, "bond_order": 0.76, "charge": -0.91, "hydrogen_bonds_accepted": 0, "angle_from_the_leaving_atom": 116}, {"atoms": "Si2–F8", "group": "F", "length_ang": 1.733, "bond_order": 0.47, "charge": -0.61, "hydrogen_bonds_accepted": 1, "angle_from_the_leaving_atom": 95}], "other_changing_bonds": [{"atoms": "N1–H31", "length_ang": 1.581, "bond_order": 0.22}, {"atoms": "O9–H13", "length_ang": 1.328, "bond_order": 0.32}, {"atoms": "O11–H13", "length_ang": 1.117, "bond_order": 0.52}, {"atoms": "O11–H31", "length_ang": 1.054, "bond_order": 0.62}]}, {"point": "intermediate 2", "what": "an adduct", "molecules": "Si₃H₁₃N₃OF⁺ + 4 H₂O", "free_energy_at_25_C_kJ_per_mol": {"ωB97M-V": -96.9, "PBE0-D3(BJ)": -93.2, "r²SCAN-D4": -94.8, "LC-ωPBE-D3(BJ)": -96.5, "ωB97M-V in C-PCM": -103.0}, "energy_without_thermal_terms_by_ωB97M-V_kJ_per_mol": -180.7, "centre": "Si2", "centre's_charge": 1.85, "centre's_neighbours": [{"atoms": "Si2–N5", "group": "N(Si)(Si), which leaves", "length_ang": 1.736, "bond_order": 0.71, "charge": -1.35, "hydrogen_bonds_accepted": 0}, {"atoms": "Si2–N1", "group": "NH₃", "length_ang": 1.95, "bond_order": 0.46, "charge": -0.76, "hydrogen_bonds_accepted": 0, "angle_from_the_leaving_atom": 95}, {"atoms": "Si2–N3", "group": "NH₃", "length_ang": 1.942, "bond_order": 0.47, "charge": -0.76, "hydrogen_bonds_accepted": 0, "angle_from_the_leaving_atom": 95}, {"atoms": "Si2–O4", "group": "OH", "length_ang": 1.643, "bond_order": 0.77, "charge": -0.9, "hydrogen_bonds_accepted": 1, "angle_from_the_leaving_atom": 119}, {"atoms": "Si2–F8", "group": "F", "length_ang": 1.641, "bond_order": 0.59, "charge": -0.59, "hydrogen_bonds_accepted": 0, "angle_from_the_leaving_atom": 115}]}, {"point": "saddle 3", "what": "Between the two ends of its descents, Si2–O9 forms.", "unstable_mode_per_cm": "61i", "that_mode_mostly_changes": ["Si2–O9"], "free_energy_at_25_C_kJ_per_mol": {"ωB97M-V": -79.4, "PBE0-D3(BJ)": -65.4, "r²SCAN-D4": -71.3, "LC-ωPBE-D3(BJ)": -74.3, "ωB97M-V in C-PCM": -85.2}, "energy_without_thermal_terms_by_ωB97M-V_kJ_per_mol": -160.6, "centre": "Si2", "centre's_charge": 1.82, "centre's_neighbours": [{"atoms": "Si2–N5", "group": "N(Si)(Si), which leaves", "length_ang": 1.751, "bond_order": 0.69, "charge": -1.34, "hydrogen_bonds_accepted": 0}, {"atoms": "Si2–N1", "group": "NH₃", "length_ang": 1.921, "bond_order": 0.48, "charge": -0.75, "hydrogen_bonds_accepted": 0, "angle_from_the_leaving_atom": 98}, {"atoms": "Si2–N3", "group": "NH₃", "length_ang": 1.943, "bond_order": 0.47, "charge": -0.75, "hydrogen_bonds_accepted": 0, "angle_from_the_leaving_atom": 97}, {"atoms": "Si2–O4", "group": "OH", "length_ang": 1.665, "bond_order": 0.71, "charge": -0.92, "hydrogen_bonds_accepted": 0, "angle_from_the_leaving_atom": 104}, {"atoms": "Si2–F8", "group": "F", "length_ang": 1.664, "bond_order": 0.55, "charge": -0.6, "hydrogen_bonds_accepted": 0, "angle_from_the_leaving_atom": 102}, {"atoms": "Si2–O9", "group": "OH₂", "length_ang": 2.596, "bond_order": 0.13, "charge": -0.73, "hydrogen_bonds_accepted": 1, "angle_from_the_leaving_atom": 176}]}, {"point": "intermediate 3", "what": "an adduct", "molecules": "Si₃H₁₅N₃O₂F⁺ + 3 H₂O", "free_energy_at_25_C_kJ_per_mol": {"ωB97M-V": -102.1, "PBE0-D3(BJ)": -90.5, "r²SCAN-D4": -97.7, "LC-ωPBE-D3(BJ)": -101.4, "ωB97M-V in C-PCM": -106.8}, "energy_without_thermal_terms_by_ωB97M-V_kJ_per_mol": -188.6, "centre": "Si2", "centre's_charge": 1.8, "centre's_neighbours": [{"atoms": "Si2–N5", "group": "N(Si)(Si), which leaves", "length_ang": 1.795, "bond_order": 0.64, "charge": -1.33, "hydrogen_bonds_accepted": 0}, {"atoms": "Si2–N1", "group": "NH₃", "length_ang": 1.942, "bond_order": 0.47, "charge": -0.74, "hydrogen_bonds_accepted": 0, "angle_from_the_leaving_atom": 93}, {"atoms": "Si2–N3", "group": "NH₃", "length_ang": 1.945, "bond_order": 0.47, "charge": -0.75, "hydrogen_bonds_accepted": 0, "angle_from_the_leaving_atom": 94}, {"atoms": "Si2–O4", "group": "OH₂", "length_ang": 1.956, "bond_order": 0.38, "charge": -0.7, "hydrogen_bonds_accepted": 0, "angle_from_the_leaving_atom": 176}, {"atoms": "Si2–F8", "group": "F", "length_ang": 1.698, "bond_order": 0.5, "charge": -0.62, "hydrogen_bonds_accepted": 0, "angle_from_the_leaving_atom": 94}, {"atoms": "Si2–O9", "group": "OH", "length_ang": 1.701, "bond_order": 0.62, "charge": -0.89, "hydrogen_bonds_accepted": 1, "angle_from_the_leaving_atom": 97}], "imaginary_modes_counted_as_real_per_cm": ["19i"]}, {"point": "saddle 4", "what": "Between the two ends of its descents, H31 moves from O9 to O11.", "unstable_mode_per_cm": "377i", "that_mode_mostly_changes": ["O9–H31", "O11–H31"], "free_energy_at_25_C_kJ_per_mol": {"ωB97M-V": -90.5, "PBE0-D3(BJ)": -84.4, "r²SCAN-D4": -93.4, "LC-ωPBE-D3(BJ)": -93.2, "ωB97M-V in C-PCM": -93.2}, "energy_without_thermal_terms_by_ωB97M-V_kJ_per_mol": -175.0, "note": "By ωB97M-V, with the thermal terms, it lies under a neighbouring minimum, and so is no barrier from that side.", "centre": "Si2", "centre's_charge": 1.79, "centre's_neighbours": [{"atoms": "Si2–N5", "group": "N(Si)(Si), which leaves", "length_ang": 1.809, "bond_order": 0.62, "charge": -1.32, "hydrogen_bonds_accepted": 0}, {"atoms": "Si2–N1", "group": "NH₃", "length_ang": 1.997, "bond_order": 0.44, "charge": -0.75, "hydrogen_bonds_accepted": 0, "angle_from_the_leaving_atom": 177}, {"atoms": "Si2–N3", "group": "NH₃", "length_ang": 1.984, "bond_order": 0.44, "charge": -0.75, "hydrogen_bonds_accepted": 0, "angle_from_the_leaving_atom": 92}, {"atoms": "Si2–O4", "group": "OH", "length_ang": 1.733, "bond_order": 0.59, "charge": -0.87, "hydrogen_bonds_accepted": 1, "angle_from_the_leaving_atom": 93}, {"atoms": "Si2–F8", "group": "F", "length_ang": 1.712, "bond_order": 0.49, "charge": -0.63, "hydrogen_bonds_accepted": 0, "angle_from_the_leaving_atom": 93}, {"atoms": "Si2–O9", "group": "OH", "length_ang": 1.8, "bond_order": 0.5, "charge": -0.79, "hydrogen_bonds_accepted": 1, "angle_from_the_leaving_atom": 96}], "other_changing_bonds": [{"atoms": "O9–H31", "length_ang": 1.258, "bond_order": 0.37}, {"atoms": "O11–H31", "length_ang": 1.161, "bond_order": 0.47}]}, {"point": "intermediate 4", "what": "an adduct", "molecules": "Si₃H₁₄N₃O₂F + H₃O⁺ + 2 H₂O", "free_energy_at_25_C_kJ_per_mol": {"ωB97M-V": -89.5, "PBE0-D3(BJ)": -83.4, "r²SCAN-D4": -92.1, "LC-ωPBE-D3(BJ)": -91.6, "ωB97M-V in C-PCM": -92.8}, "energy_without_thermal_terms_by_ωB97M-V_kJ_per_mol": -174.6, "centre": "Si2", "centre's_charge": 1.79, "centre's_neighbours": [{"atoms": "Si2–N5", "group": "N(Si)(Si), which leaves", "length_ang": 1.823, "bond_order": 0.61, "charge": -1.32, "hydrogen_bonds_accepted": 0}, {"atoms": "Si2–N1", "group": "NH₃", "length_ang": 1.962, "bond_order": 0.45, "charge": -0.75, "hydrogen_bonds_accepted": 0, "angle_from_the_leaving_atom": 91}, {"atoms": "Si2–N3", "group": "NH₃", "length_ang": 1.957, "bond_order": 0.45, "charge": -0.74, "hydrogen_bonds_accepted": 0, "angle_from_the_leaving_atom": 91}, {"atoms": "Si2–O4", "group": "OH", "length_ang": 1.803, "bond_order": 0.52, "charge": -0.82, "hydrogen_bonds_accepted": 1, "angle_from_the_leaving_atom": 178}, {"atoms": "Si2–F8", "group": "F", "length_ang": 1.716, "bond_order": 0.48, "charge": -0.63, "hydrogen_bonds_accepted": 0, "angle_from_the_leaving_atom": 91}, {"atoms": "Si2–O9", "group": "OH", "length_ang": 1.738, "bond_order": 0.57, "charge": -0.87, "hydrogen_bonds_accepted": 1, "angle_from_the_leaving_atom": 93}]}, {"point": "saddle 5", "what": "Between the two ends of its descents, H31 moves from O11 to N5 and H33 moves from O12 to O11.", "unstable_mode_per_cm": "313i", "that_mode_mostly_changes": ["N5–H31", "O12–H33", "O11–H31", "O11–H33"], "free_energy_at_25_C_kJ_per_mol": {"ωB97M-V": -58.5, "PBE0-D3(BJ)": -54.6, "r²SCAN-D4": -65.7, "LC-ωPBE-D3(BJ)": -60.9, "ωB97M-V in C-PCM": -57.2}, "energy_without_thermal_terms_by_ωB97M-V_kJ_per_mol": -142.7, "centre": "Si2", "centre's_charge": 1.78, "centre's_neighbours": [{"atoms": "Si2–N5", "group": "N(Si)(Si), which leaves", "length_ang": 1.905, "bond_order": 0.54, "charge": -1.26, "hydrogen_bonds_accepted": 1}, {"atoms": "Si2–N1", "group": "NH₃", "length_ang": 2.004, "bond_order": 0.42, "charge": -0.75, "hydrogen_bonds_accepted": 0, "angle_from_the_leaving_atom": 174}, {"atoms": "Si2–N3", "group": "NH₃", "length_ang": 1.969, "bond_order": 0.46, "charge": -0.74, "hydrogen_bonds_accepted": 0, "angle_from_the_leaving_atom": 92}, {"atoms": "Si2–O4", "group": "OH", "length_ang": 1.737, "bond_order": 0.58, "charge": -0.89, "hydrogen_bonds_accepted": 1, "angle_from_the_leaving_atom": 95}, {"atoms": "Si2–F8", "group": "F", "length_ang": 1.719, "bond_order": 0.48, "charge": -0.63, "hydrogen_bonds_accepted": 0, "angle_from_the_leaving_atom": 90}, {"atoms": "Si2–O9", "group": "OH", "length_ang": 1.726, "bond_order": 0.61, "charge": -0.92, "hydrogen_bonds_accepted": 0, "angle_from_the_leaving_atom": 95}], "other_changing_bonds": [{"atoms": "N5–H31", "length_ang": 1.526, "bond_order": 0.25}, {"atoms": "O11–H31", "length_ang": 1.087, "bond_order": 0.57}, {"atoms": "O11–H33", "length_ang": 1.097, "bond_order": 0.54}, {"atoms": "O12–H33", "length_ang": 1.361, "bond_order": 0.3}], "other_imaginary_modes_counted_as_real_per_cm": ["5i"]}, {"point": "intermediate 5", "what": "an adduct", "molecules": "Si₃H₁₅N₃O₂F⁺ + 3 H₂O", "free_energy_at_25_C_kJ_per_mol": {"ωB97M-V": -105.6, "PBE0-D3(BJ)": -92.7, "r²SCAN-D4": -99.5, "LC-ωPBE-D3(BJ)": -105.3, "ωB97M-V in C-PCM": -115.4}, "energy_without_thermal_terms_by_ωB97M-V_kJ_per_mol": -197.8, "centre": "Si2", "centre's_charge": 1.8, "centre's_neighbours": [{"atoms": "Si2–N5", "group": "NH(Si)(Si), which leaves", "length_ang": 1.99, "bond_order": 0.44, "charge": -1.09, "hydrogen_bonds_accepted": 0}, {"atoms": "Si2–N1", "group": "NH₃", "length_ang": 1.958, "bond_order": 0.46, "charge": -0.76, "hydrogen_bonds_accepted": 0, "angle_from_the_leaving_atom": 173}, {"atoms": "Si2–N3", "group": "NH₃", "length_ang": 1.952, "bond_order": 0.47, "charge": -0.75, "hydrogen_bonds_accepted": 0, "angle_from_the_leaving_atom": 89}, {"atoms": "Si2–O4", "group": "OH", "length_ang": 1.712, "bond_order": 0.62, "charge": -0.9, "hydrogen_bonds_accepted": 1, "angle_from_the_leaving_atom": 93}, {"atoms": "Si2–F8", "group": "F", "length_ang": 1.706, "bond_order": 0.49, "charge": -0.62, "hydrogen_bonds_accepted": 0, "angle_from_the_leaving_atom": 88}, {"atoms": "Si2–O9", "group": "OH", "length_ang": 1.724, "bond_order": 0.6, "charge": -0.88, "hydrogen_bonds_accepted": 1, "angle_from_the_leaving_atom": 91}]}, {"point": "saddle 6", "what": "Between the two ends of its descents, Si2–N5 breaks.", "unstable_mode_per_cm": "92i", "that_mode_mostly_changes": ["Si2–N5"], "free_energy_at_25_C_kJ_per_mol": {"ωB97M-V": -88.8, "PBE0-D3(BJ)": -75.8, "r²SCAN-D4": -85.1, "LC-ωPBE-D3(BJ)": -82.4, "ωB97M-V in C-PCM": -95.6}, "energy_without_thermal_terms_by_ωB97M-V_kJ_per_mol": -178.7, "centre": "Si2", "centre's_charge": 1.86, "centre's_neighbours": [{"atoms": "Si2–N5", "group": "NH(Si)(Si), which leaves", "length_ang": 2.635, "bond_order": 0.14, "charge": -1.15, "hydrogen_bonds_accepted": 0}, {"atoms": "Si2–N1", "group": "NH₃", "length_ang": 1.876, "bond_order": 0.52, "charge": -0.78, "hydrogen_bonds_accepted": 0, "angle_from_the_leaving_atom": 174}, {"atoms": "Si2–N3", "group": "NH₃", "length_ang": 1.949, "bond_order": 0.47, "charge": -0.75, "hydrogen_bonds_accepted": 0, "angle_from_the_leaving_atom": 86}, {"atoms": "Si2–O4", "group": "OH", "length_ang": 1.703, "bond_order": 0.64, "charge": -0.86, "hydrogen_bonds_accepted": 1, "angle_from_the_leaving_atom": 87}, {"atoms": "Si2–F8", "group": "F", "length_ang": 1.672, "bond_order": 0.55, "charge": -0.62, "hydrogen_bonds_accepted": 0, "angle_from_the_leaving_atom": 78}, {"atoms": "Si2–O9", "group": "OH", "length_ang": 1.658, "bond_order": 0.72, "charge": -0.93, "hydrogen_bonds_accepted": 0, "angle_from_the_leaving_atom": 84}]}, {"point": "the products' complex", "molecules": "SiH₈N₂O₂F⁺ + Si₂H₇N + 3 H₂O", "free_energy_at_25_C_kJ_per_mol": {"ωB97M-V": -142.3, "PBE0-D3(BJ)": -132.7, "r²SCAN-D4": -139.7, "LC-ωPBE-D3(BJ)": -136.5, "ωB97M-V in C-PCM": -152.2}, "energy_without_thermal_terms_by_ωB97M-V_kJ_per_mol": -213.7, "centre": "Si2", "centre's_charge": 1.9, "centre's_neighbours": [{"atoms": "Si2–N5", "group": "NH(Si)(Si), which leaves", "length_ang": 4.096, "bond_order": 0, "charge": -1.19, "hydrogen_bonds_accepted": 1}, {"atoms": "Si2–N1", "group": "NH₃", "length_ang": 1.952, "bond_order": 0.45, "charge": -0.76, "hydrogen_bonds_accepted": 0}, {"atoms": "Si2–N3", "group": "NH₃", "length_ang": 1.917, "bond_order": 0.48, "charge": -0.76, "hydrogen_bonds_accepted": 0}, {"atoms": "Si2–O4", "group": "OH", "length_ang": 1.639, "bond_order": 0.77, "charge": -0.94, "hydrogen_bonds_accepted": 0}, {"atoms": "Si2–F8", "group": "F", "length_ang": 1.642, "bond_order": 0.57, "charge": -0.61, "hydrogen_bonds_accepted": 0}, {"atoms": "Si2–O9", "group": "OH", "length_ang": 1.641, "bond_order": 0.76, "charge": -0.93, "hydrogen_bonds_accepted": 0}], "imaginary_modes_counted_as_real_per_cm": ["8i"]}], "net_reaction": {"about": "That bond's reaction with the neutral reagent, between separate molecules in the continuum with no explicit water, each at 1 mol/L but for water, which is pure. Against eight measured equilibria, ωB97M-V's net reactions are 28 kJ/mol (109%) too favourable for the four in which HF replaces a borate's OH, and 6 (47%) off on average for the rest. Against the NBS tables (Wagman et al., J. Phys. Chem. Ref. Data 11, Suppl. 2, 1982), ωB97M-V in SMD hydrates a lone HF 14 kJ/mol (43%) too weakly, and a water 4 kJ/mol (16%) too strongly, which by itself makes the side with HF too high.", "smiles": "F + N[Si](N)(O)N([SiH3])[SiH3] >> N[Si](N)(O)F + [SiH3]N[SiH3]", "free_energy_at_25_C_kJ_per_mol": {"ωB97M-V": -82.5, "PBE0-D3(BJ)": -77.9, "r²SCAN-D4": -87.3, "LC-ωPBE-D3(BJ)": -76.1, "CCSD(T)": -81.9, "ωB97M-V in C-PCM": -81.8}, "energy_without_thermal_terms_by_ωB97M-V_kJ_per_mol": -68.6}, "other_saddles_or_held_points": {"about": "These are the structures' own B3LYP-D4 energies, with no thermal terms, above the reactants' complex. None is on the paths above.", "list": [{"between": ["intermediate 4", "an adduct"], "is_a_saddle": true, "energy_kJ_per_mol": 2.2, "changing_bonds_ang": ["Si–F 2.33", "F–H 1.15", "O–H 1.20"]}, {"between": ["intermediate 3", "an adduct"], "is_a_saddle": true, "energy_kJ_per_mol": 4.0, "changing_bonds_ang": ["Si–F 2.28", "F–H 1.19", "O–H 1.56", "O–H 1.16", "O–H 1.02"]}, {"between": ["the products' complex", "an adduct"], "is_a_saddle": true, "energy_kJ_per_mol": 6.1, "changing_bonds_ang": ["Si–N 2.43"]}, {"between": ["an adduct", "an adduct"], "is_a_saddle": true, "energy_kJ_per_mol": 14.5, "changing_bonds_ang": ["O–H 1.20", "F–H 1.37", "O–H 1.06", "O–H 1.22"]}, {"between": ["intermediate 1", "an adduct"], "is_a_saddle": true, "energy_kJ_per_mol": 17.9, "changing_bonds_ang": ["N–H 1.32", "O–H 1.21"]}, {"between": ["an adduct", "an adduct"], "is_a_saddle": true, "energy_kJ_per_mol": 33.0, "changing_bonds_ang": ["N–H 1.33", "O–H 1.04", "F–H 1.31", "O–H 1.49", "O–H 1.19", "O–H 1.08"]}, {"between": ["the reactants' complex", "intermediate 2"], "is_a_saddle": true, "energy_kJ_per_mol": 36.3, "changing_bonds_ang": ["Si–F 2.37", "F–H 1.24", "O–H 1.03", "O–H 1.13", "O–H 1.55"]}, {"between": ["the reactants' complex", "an adduct"], "is_a_saddle": true, "energy_kJ_per_mol": 40.7, "changing_bonds_ang": ["Si–O 2.42"]}]}, "starts_in_the_search": 9760, "series": ["Si–N(SiH₃)₂, with NH₂ or OH on the centre, in which what changes is the number of OH groups on the centre", "Si(NH₂)₂(OH)–N(SiH₃)₂ with each etchant"], "structures_ang": {"the separate cluster": ["N 1.987 1.061 -0.650", "Si 0.442 0.920 0.064", "N -0.591 1.899 -0.873", "O 0.625 1.279 1.675", "N -0.298 -0.651 0.162", "Si -0.706 -1.479 -1.315", "Si -0.677 -1.384 1.695", "H 2.804 0.683 -0.176", "H 2.095 1.005 -1.660", "H -1.601 1.843 -0.770", "H -0.300 2.818 -1.198", "H 1.101 2.090 1.905", "H -0.417 -2.929 -1.187", "H 0.102 -0.922 -2.426", "H -2.144 -1.333 -1.663", "H 0.535 -1.674 2.501", "H -1.361 -2.672 1.405", "H -1.596 -0.552 2.509"], "the reactants' complex": ["N -1.487 -1.393 0.467", "Si -0.105 -0.250 0.797", "N -0.653 1.206 -0.107", "O 1.215 -0.838 0.149", "N 0.076 0.040 2.446", "Si 1.640 -0.276 3.212", "Si -1.227 0.627 3.476", "F 1.460 -1.550 -2.148", "O 1.284 0.842 -3.197", "O -1.093 -2.100 -2.187", "O 1.541 2.580 -1.089", "O -1.453 0.625 -2.686", "H -1.447 -2.227 1.072", "H -1.441 -1.744 -0.533", "H -1.054 0.973 -1.066", "H 0.177 1.826 -0.330", "H 1.347 -1.152 -0.848", "H 2.000 -1.707 3.106", "H 2.700 0.559 2.606", "H 1.456 0.094 4.635", "H -1.538 -0.369 4.526", "H -0.846 1.911 4.104", "H -2.401 0.818 2.588", "H -1.354 1.785 0.374", "H 1.758 0.917 -4.039", "H -0.554 0.791 -3.051", "H 1.434 -0.087 -2.874", "H -0.104 -2.030 -2.282", "H 2.371 2.424 -0.612", "H -2.424 -0.985 0.598", "H 1.584 1.994 -1.885", "H -1.356 -2.950 -2.569", "H -1.509 -0.355 -2.654"], "saddle 1": ["N -1.330 0.716 1.391", "Si -0.435 1.057 -0.025", "N -1.695 2.222 -0.798", "O -0.404 0.047 -1.286", "N 0.939 2.077 0.123", "Si 1.201 2.912 1.638", "Si 2.060 2.190 -1.215", "F 0.922 -0.634 0.984", "O -0.166 -2.708 1.221", "O 1.353 -1.834 -1.907", "O 0.509 -4.276 -0.890", "O -2.655 -1.793 0.935", "H -1.139 -2.493 1.127", "H -2.035 1.386 1.698", "H -1.368 2.572 -1.707", "H -1.889 3.050 -0.221", "H 1.076 -2.737 -1.632", "H 1.526 1.971 2.737", "H -0.020 3.664 2.023", "H 2.327 3.857 1.461", "H 2.872 0.957 -1.362", "H 1.313 2.407 -2.479", "H 2.966 3.336 -0.975", "H -2.600 1.767 -0.975", "H 0.268 -0.679 -1.421", "H 0.064 -3.318 0.474", "H 0.428 -1.630 1.084", "H -3.269 -1.984 1.660", "H -0.841 0.324 2.194", "H -0.229 -4.724 -1.335", "H 1.177 -4.966 -0.741", "H -2.345 -0.866 1.092", "H 1.418 -1.869 -2.874"], "intermediate 1": ["N -0.839 0.551 1.471", "Si -0.049 0.717 -0.067", "N -1.489 2.029 -0.570", "O -0.507 -0.081 -1.447", "N 1.185 1.951 -0.296", "Si 1.941 2.076 -1.852", "Si 1.662 2.896 1.077", "F 1.079 -0.532 0.375", "O -1.075 -3.384 0.461", "O 0.036 -2.803 -1.851", "O -2.691 -1.526 1.068", "O 0.862 -2.677 1.973", "H -1.779 -2.643 0.661", "H -1.425 1.298 1.838", "H -1.349 2.365 -1.527", "H -1.512 2.861 0.028", "H 0.952 -3.123 -1.894", "H 2.569 0.795 -2.268", "H 2.990 3.122 -1.799", "H 0.956 2.446 -2.903", "H 2.214 2.052 2.170", "H 2.696 3.873 0.664", "H 0.503 3.638 1.641", "H -2.427 1.617 -0.543", "H -0.164 -0.989 -1.574", "H -0.701 -3.211 -0.461", "H -0.293 -3.197 1.105", "H 1.655 -3.235 1.928", "H -0.312 0.123 2.231", "H -3.292 -1.269 0.350", "H -2.083 -0.743 1.204", "H 1.078 -1.863 1.464", "H -0.391 -3.137 -2.657"], "saddle 2": ["N -0.870 0.485 1.420", "Si -0.049 0.690 -0.121", "N -1.492 1.998 -0.613", "O -0.505 -0.101 -1.501", "N 1.174 1.936 -0.301", "Si 1.925 2.123 -1.855", "Si 1.659 2.836 1.102", "F 1.070 -0.556 0.325", "O -1.175 -3.375 0.494", "O 0.074 -2.783 -1.886", "O -2.591 -1.487 1.128", "O 0.919 -2.672 2.030", "H -1.974 -2.360 0.799", "H -1.424 1.259 1.789", "H -1.348 2.347 -1.565", "H -1.524 2.823 -0.006", "H 0.995 -3.089 -1.872", "H 2.586 0.870 -2.304", "H 2.944 3.196 -1.774", "H 0.925 2.491 -2.892", "H 2.218 1.954 2.159", "H 2.685 3.832 0.716", "H 0.496 3.548 1.698", "H -2.429 1.582 -0.599", "H -0.162 -1.012 -1.631", "H -0.795 -3.221 -0.407", "H -0.396 -3.258 1.105", "H 1.723 -3.211 1.975", "H -0.299 0.106 2.177", "H -3.225 -1.267 0.424", "H -1.934 -0.669 1.234", "H 1.093 -1.888 1.467", "H -0.294 -3.126 -2.716"], "intermediate 2": ["N -0.758 -2.123 1.622", "Si -0.180 -0.409 0.894", "N 0.018 1.353 0.101", "O -0.117 -1.146 -0.573", "N 1.269 -0.327 1.846", "Si 1.213 0.327 3.464", "Si 2.752 -0.900 1.124", "F -1.513 0.209 1.624", "O -2.374 1.515 -1.621", "O -0.459 2.044 -3.498", "O -2.704 -1.206 -1.723", "O 1.031 -0.083 -2.689", "H -0.071 -2.861 1.442", "H -0.906 -2.098 2.636", "H 0.087 2.089 0.811", "H -0.801 1.580 -0.490", "H 0.301 -0.693 -1.367", "H 0.803 1.754 3.442", "H 2.554 0.207 4.076", "H 0.223 -0.415 4.286", "H 2.965 -0.249 -0.194", "H 2.711 -2.368 0.903", "H 3.879 -0.573 2.026", "H 0.849 1.440 -0.492", "H -2.729 -1.590 -2.613", "H -1.203 1.944 -2.854", "H -3.210 1.997 -1.544", "H -0.062 2.905 -3.296", "H 1.924 0.211 -2.453", "H -1.641 -2.443 1.209", "H -2.611 0.557 -1.701", "H 0.557 0.732 -3.002", "H -1.796 -1.379 -1.395"], "saddle 3": ["N 0.868 1.453 -1.263", "Si -0.310 0.414 -0.156", "N -1.141 -1.014 0.866", "O 0.489 0.988 1.187", "N -1.726 1.435 -0.289", "Si -2.797 1.244 -1.647", "Si -2.019 2.600 0.971", "F -0.486 -0.591 -1.470", "O 1.679 -1.248 0.000", "O 0.879 -3.667 -1.011", "O 1.642 -0.956 2.795", "O 3.578 0.161 -1.335", "H 1.816 1.049 -1.354", "H 0.991 2.392 -0.871", "H -0.507 -1.794 1.063", "H -1.488 -0.682 1.772", "H 0.805 0.365 1.875", "H -3.425 -0.103 -1.670", "H -2.079 1.430 -2.934", "H -3.874 2.258 -1.560", "H -3.293 3.300 0.672", "H -0.944 3.621 1.055", "H -2.151 1.957 2.303", "H -1.944 -1.412 0.369", "H 1.118 -1.555 3.349", "H 1.354 -4.433 -0.651", "H 1.856 -1.353 0.956", "H -0.048 -3.821 -0.768", "H 3.011 -0.492 -0.858", "H 0.508 1.573 -2.215", "H 1.429 -2.142 -0.338", "H 3.800 -0.264 -2.177", "H 2.409 -0.712 3.336"], "intermediate 3": ["N 1.415 0.093 -1.474", "Si -0.364 0.184 -0.701", "N -2.195 0.050 -0.059", "O -0.519 -1.736 -1.041", "N -0.295 1.965 -0.484", "Si -0.771 3.011 -1.778", "Si 0.227 2.568 1.053", "F -0.986 0.288 -2.278", "O 0.278 -0.222 0.821", "O 2.646 -1.432 1.252", "O -1.235 -1.817 2.444", "O 1.298 -3.339 -0.136", "H 1.467 0.601 -2.361", "H 1.743 -0.859 -1.664", "H -2.503 -0.914 0.095", "H -2.854 0.468 -0.724", "H -0.708 -1.991 -1.959", "H -2.199 2.849 -2.161", "H -0.590 4.424 -1.356", "H 0.046 2.813 -3.005", "H 0.152 4.054 1.020", "H 1.634 2.221 1.383", "H -0.635 2.126 2.181", "H -2.322 0.547 0.827", "H 2.772 -1.558 2.204", "H -0.746 -2.636 2.620", "H -0.277 -0.766 1.427", "H 1.821 -0.888 1.163", "H 1.865 -2.767 0.444", "H 2.109 0.519 -0.851", "H -1.401 -1.439 3.322", "H 0.175 -2.382 -0.666", "H 0.951 -4.036 0.442"], "saddle 4": ["N 2.516 -1.769 0.522", "Si 0.849 -0.682 0.683", "N 0.215 -2.114 1.901", "O 0.240 -1.491 -0.723", "N -0.677 0.262 0.915", "Si -2.131 -0.268 0.151", "Si -0.650 1.673 1.906", "F 1.577 -0.003 2.075", "O 1.687 0.547 -0.329", "O -1.581 3.151 -1.499", "O 0.570 1.702 -2.134", "O -0.051 -0.586 -3.248", "H 3.160 -1.609 1.303", "H 2.372 -2.782 0.463", "H -0.389 -1.694 2.614", "H 0.955 -2.606 2.412", "H 0.351 -2.450 -0.784", "H -2.200 -0.038 -1.315", "H -3.272 0.487 0.742", "H -2.412 -1.708 0.395", "H -1.863 2.492 1.625", "H 0.519 2.545 1.622", "H -0.654 1.393 3.368", "H -0.348 -2.833 1.436", "H -2.391 2.703 -1.792", "H -1.738 3.348 -0.561", "H 2.199 1.185 0.190", "H -0.238 2.215 -1.841", "H -0.979 -0.693 -3.506", "H 3.016 -1.500 -0.330", "H 1.081 1.181 -1.231", "H 0.016 -0.984 -2.339", "H 0.250 0.926 -2.692"], "intermediate 4": ["N -2.277 0.289 0.611", "Si -0.656 0.298 -0.494", "N 0.914 0.245 -1.660", "O -0.681 -1.504 -0.458", "N -0.677 2.119 -0.571", "Si -1.506 2.908 -1.863", "Si 0.128 2.998 0.680", "F -1.653 0.194 -1.886", "O 0.386 0.287 0.898", "O 2.815 -0.873 0.817", "O 0.718 -4.601 1.886", "O 1.310 -2.846 0.019", "H -3.090 0.588 0.064", "H -2.212 0.932 1.405", "H 1.680 0.816 -1.291", "H 0.696 0.617 -2.588", "H -1.200 -1.901 -1.172", "H -2.973 2.653 -1.876", "H -1.335 4.380 -1.731", "H -0.979 2.542 -3.206", "H -0.082 4.453 0.437", "H 1.602 2.799 0.715", "H -0.406 2.731 2.043", "H 1.291 -0.696 -1.803", "H 3.192 -0.937 1.707", "H 1.438 -5.227 2.066", "H 0.048 -0.178 1.675", "H 1.995 -0.318 0.911", "H 1.989 -2.179 0.367", "H -2.502 -0.635 0.989", "H 0.522 -4.196 2.747", "H 0.398 -2.260 -0.193", "H 1.109 -3.503 0.756"], "saddle 5": ["N 1.299 -2.513 0.636", "Si -0.039 -1.022 0.677", "N 1.534 0.121 0.367", "O -0.180 -1.178 -1.048", "N -1.181 0.497 0.810", "Si -2.850 0.138 0.361", "Si -1.051 1.434 2.296", "F 0.351 -0.893 2.345", "O -1.297 -2.171 0.951", "O 2.983 0.521 -2.334", "O -0.526 2.273 -0.990", "O 0.286 0.771 -2.745", "H 1.836 -2.598 1.505", "H 0.801 -3.398 0.513", "H 1.933 0.043 -0.579", "H 2.288 -0.107 1.022", "H 3.435 -0.105 -2.922", "H -3.615 -0.526 1.444", "H -2.933 -0.650 -0.885", "H -3.520 1.443 0.105", "H 0.343 1.894 2.492", "H -1.534 0.725 3.505", "H -1.905 2.642 2.133", "H 1.355 1.118 0.507", "H -1.299 2.795 -1.265", "H -0.885 -1.783 -1.315", "H -1.519 -2.297 1.883", "H 3.555 1.305 -2.317", "H 0.073 -0.045 -2.201", "H 1.974 -2.453 -0.132", "H -0.829 1.544 -0.243", "H 1.274 0.791 -2.737", "H -0.159 1.685 -1.841"], "intermediate 5": ["N 1.717 -2.183 0.637", "Si 0.442 -0.700 0.553", "N 1.979 0.480 0.317", "O 0.359 -0.775 -1.156", "N -0.734 0.904 0.639", "Si -2.399 0.573 0.009", "Si -0.754 1.738 2.247", "F 0.679 -0.539 2.235", "O -0.914 -1.744 0.763", "O -1.390 -3.066 -1.548", "O 0.672 2.851 -0.970", "O 0.259 1.160 -3.036", "H 2.479 -2.042 1.309", "H 1.237 -3.042 0.925", "H 1.737 1.408 -0.059", "H 2.651 0.087 -0.350", "H -0.873 -3.884 -1.588", "H -2.373 -0.284 -1.183", "H -2.942 1.903 -0.355", "H -3.204 0.010 1.111", "H 0.617 2.166 2.579", "H -1.364 0.858 3.258", "H -1.612 2.934 2.064", "H 2.487 0.643 1.191", "H 0.238 3.715 -1.019", "H -0.191 -1.503 -1.503", "H -1.124 -1.984 1.676", "H -1.344 -2.781 -0.604", "H 0.328 0.419 -2.379", "H 2.148 -2.384 -0.271", "H -0.333 1.619 -0.009", "H 1.004 1.036 -3.643", "H 0.518 2.406 -1.842"], "saddle 6": ["N 1.552 -1.116 -1.801", "Si 0.607 -0.883 -0.197", "N -0.099 -2.697 -0.289", "O 1.193 0.683 0.124", "N -0.560 -0.755 2.162", "Si -2.306 -0.890 1.987", "Si 0.116 0.652 2.979", "F 1.758 -1.569 0.805", "O -0.875 -0.388 -0.752", "O 0.796 2.792 -1.499", "O 1.042 1.047 -3.612", "O -1.760 2.220 -0.668", "H 1.348 -0.338 -2.469", "H 1.356 -1.985 -2.311", "H -0.772 -2.806 -1.055", "H 0.638 -3.399 -0.421", "H 2.059 0.713 0.555", "H -2.814 0.372 1.412", "H -2.631 -2.050 1.128", "H -2.958 -1.100 3.307", "H -0.316 0.680 4.403", "H 1.592 0.598 2.954", "H -0.408 1.867 2.320", "H -0.596 -2.978 0.562", "H 0.939 1.777 -2.957", "H 1.380 3.544 -1.319", "H -1.123 0.564 -0.683", "H 1.047 2.077 -0.857", "H -0.923 2.653 -0.949", "H 2.567 -1.105 -1.641", "H 0.175 0.967 -4.038", "H -0.156 -1.614 2.555", "H -1.868 2.467 0.263"], "the products' complex": ["N 1.477 -3.146 -0.202", "Si 1.160 -1.243 -0.500", "N 0.987 0.629 -0.878", "O 1.038 -1.070 1.125", "N -1.638 1.576 0.500", "Si -2.779 0.268 0.449", "Si -1.847 3.177 -0.135", "F 2.661 -1.191 -1.166", "O -0.108 -1.524 -1.502", "O 0.713 1.334 2.334", "O 2.588 2.557 0.746", "O -1.242 -3.987 -1.613", "H 1.666 -3.660 -1.069", "H 2.285 -3.296 0.410", "H 1.682 1.229 -0.406", "H 1.064 0.814 -1.882", "H 0.903 -0.188 1.556", "H -2.123 -0.951 0.974", "H -3.213 0.058 -0.954", "H -4.001 0.523 1.262", "H -2.443 4.124 0.844", "H -0.531 3.724 -0.553", "H -2.749 3.079 -1.308", "H -0.926 -4.547 -2.340", "H 3.524 2.475 0.989", "H 1.416 1.875 1.904", "H -0.504 -2.427 -1.572", "H 0.908 1.343 3.283", "H -2.201 -3.926 -1.750", "H 0.682 -3.611 0.247", "H 2.470 3.489 0.505", "H 0.058 0.972 -0.583", "H -0.976 1.521 1.287"]}, "run_times": ["search by a learned potential (OrbMol-v2) plus a model of solvation (33 atoms): 1,085 s on 32 vCPUs (AMD EPYC).", "convergence of saddles, with the descents to their ends, by B3LYP-D4 in C-PCM water, in PySCF, 16 runs (33 atoms): 413 to 2,191 s each on 16 vCPUs (AMD EPYC).", "relaxation of the lowest candidates by B3LYP-D4 in C-PCM water, in PySCF, 7 runs (33 atoms): 414 to 830 s each on 16 vCPUs (AMD EPYC, Intel Xeon).", "vibrations by B3LYP-D4 in C-PCM water, in PySCF, 13 runs (33 atoms): 699 to 1,281 s each on 32 vCPUs (AMD EPYC, Intel Xeon).", "search by a learned potential (OrbMol-v2) plus a model of solvation, 2 runs (15 to 18 atoms): 113 to 392 s each on 16 vCPUs (AMD EPYC).", "relaxation of the lowest candidates by B3LYP-D4 in C-PCM water, in PySCF (18 atoms): 172 s on 8 vCPUs (AMD EPYC).", "vibrations by B3LYP-D4 in C-PCM water, in PySCF (18 atoms): 368 s on 16 vCPUs (AMD EPYC).", "relaxation of the lowest candidates by B3LYP-D4 in C-PCM water, in PySCF, 4 runs (2 to 15 atoms): 12 to 165 s each on 4 vCPUs (AMD EPYC, Intel Xeon).", "vibrations by B3LYP-D4 in C-PCM water, in PySCF, 4 runs (2 to 15 atoms): 7 to 311 s each on 4 vCPUs (AMD EPYC).", "search by a learned potential (OrbMol-v2) plus a model of solvation, 3 runs (2 to 10 atoms): 11 to 133 s each on 4 vCPUs (AMD EPYC).", "def2-TZVPD single points in PySCF, in four functionals in SMD water, and in ωB97M-V also in C-PCM and a vacuum, 13 runs (33 atoms): 558 to 920 s each on 8 vCPUs (AMD EPYC, Intel Xeon).", "def2-TZVPD single points in PySCF, in four functionals in SMD water, and in ωB97M-V also in C-PCM and a vacuum, 5 runs (2 to 18 atoms): 11 to 301 s each on 4 vCPUs (AMD EPYC)."]}